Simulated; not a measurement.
{"film": "amorphous InGaZnO₄ of low density (4.75 g/cm³)", "defect": "one added H", "method": "Plane-wave PAW DFT in VASP 6.6.1, with the potentials In_d, Ga_d_GW, Zn, O and H, at 450 eV, in a periodic amorphous cell of about 72 metal atoms, made self-consistent at the one k-point (¼, ¼, ¼). Each run begins with a rough one in PBEsol, which in a charged cell gives a BRMIX warning, as it starts from neutral atoms. Every run is a single point at a structure that r²SCAN relaxed in our DFT code, in a cell that a learned potential had quenched. A defect's structure is a minimum from a search about one site. It needn't be the lowest there, nor its charge the stable one. The cell has one defect for about 100 O, and a uniform background cancels any charge. Its O are matched to the perfect film's by the least movement, which also names any vacant site, and a distance from the defect is from the nearest of that site and its H. r²SCAN and LAK are meta-GGAs, and HSE06 is a screened hybrid. A shift is a core electron's binding energy, as XPS sees it, less its element's mean in the perfect cell. An initial-state shift has no hole, and is that of the depth of r²SCAN's 1s level, for the metals too. A shift with the hole comes from the cost in total energy of taking an electron from one atom's O 1s, In 3d, Ga 2p or Zn 2p shell and out of the cell, while the valence electrons relax, without spin, and the atoms and the other core electrons are held. That cost less the 1s level's depth is set against its mean over eight O, or two atoms of that metal, drawn at random from the perfect cell, and the difference is added to the initial-state shift. A defect's cell is aligned with the perfect one on the levels of the half of the atoms that lie furthest from the defect. The atoms described are any hydroxyl's O, the nearest metal to any H on metal and, where electrons are trapped, the nearby metal or pair of metals whose spheres gain most s electrons in r²SCAN. Beside an H, those must also match the metals that hold the electrons in our DFT code. If that leaves no O or no metal, the most changed one is added, which is that within 4 Å whose 1s level the defect moves most, up or down. In, Ga and Zn count as bonded to O within 2.65, 2.35 and 2.5 Å, and to H within 2.45, 2.2 and 2.25, and H to O within 1.3.", "film's_making": "The film is modelled by 8 cubic, periodic and stoichiometric cells of 168 atoms, with no surface and no hydrogen of their own. A learned potential cooled each from a melt, at 10 K/ps from 1,900 to 700 K, in a swollen box that it then released, which left it less dense, with wider voids. r²SCAN relaxed the cells to zero pressure, though a cube keeps a shear stress of about 1 GPa, and aged them: it put a vacancy (neutral, and +2) or a proton at each O, or a hydride beside each metal atom, relaxed, undid that and relaxed again, and kept any form that was over 0.04 eV lower with no O–O or metal–metal bond. A wider search can still find lower ones. A sputtered or ALD film isn't made so, and its structure may differ.", "known_errors": "An initial-state shift can have the wrong sign beside a defect: in our first 450 or so defects, r²SCAN's hole added 0.4 to 1.0 eV at a hydroxyl, and took 0.3 to 1.0 eV from a metal with trapped electrons, 0.2 ± 0.1 from a hydride's metal and 0.1 ± 0.2 from an O beside a vacancy. Beside a charged defect that was alone, with no free carriers, the shifts would be roughly 0.2 eV higher for each positive charge and lower for each negative one, which can be 100% of them, and that isn't added. The few drawn atoms leave the zero of the shifts with a hole unsure by about 0.04 eV, or 8% of a shift of 0.5 eV. In five defects' cells, a cutoff of 600 eV or four k-points moved r²SCAN's shifts by at most 0.01 eV, or 2% of their mean size. Between gases, such shifts were within about 5% of those of PySCF with all electrons, though each metal had only two or three gases. No larger cell was tried, and no second code has repeated a film.", "lab_check": "Against hydroxyls' measured O 1s shifts in eight crystalline hydroxides and oxyhydroxides, r²SCAN's were 14% (0.16 eV) off on average, mostly too small, which passes our bar of 25%. LAK's and HSE06's were 12% off. In amorphous InGaZnO₄, ZnGa₂O₄ and ZnAl₂O₄, seven separations of O 1s from a metal's line, less the same in that metal's own oxide, were 92% (0.23 eV) off in r²SCAN, which misses that bar, though the sources themselves scatter by 0.1 to 0.3 eV. The shifts of metal–metal bonds in GaSe and InSe had the right sign and were 33% too small, but are too few for a test. No shift at a vacancy or a hydride was checked.", "series": "XPS shifts: added H atoms in amorphous InGaZnO₄ of low density (4.75 g/cm³)", "cell": {"name": "cell 4, site 149", "atoms_with_no_defect": "In24 Ga24 Zn24 O96", "side_Å": 13.71, "film's_density_g/cm³": 4.75}, "charge": "−1", "hydrogen_is": "H on metal", "atoms_within_4_Å_of_the_defect_or_described_below,_by_their_numbers_in_this_cell,_xyz_in_Å": "H 168: 0.00 0.00 0.00; In 11: -0.67 -1.62 0.07; Ga 35: 2.35 -0.62 -1.13; O 142: 1.46 0.49 -2.23; O 85: -2.07 -0.79 1.64; Zn 61: 1.87 0.76 1.90; O 107: 1.25 -2.17 -1.26; O 149: 2.89 -0.07 0.56; O 133: 0.56 -0.22 3.03; Ga 31: -1.20 0.31 2.88; O 161: -1.74 -0.22 -2.77; O 130: -1.56 1.98 2.13; In 19: -3.27 0.35 0.42; O 73: 0.84 3.16 -0.59; O 113: -2.63 1.96 -0.75; O 127: 0.14 -3.26 0.99; Zn 70: 1.03 2.33 -2.30; O 105: -2.40 -2.35 -0.86; In 14: 0.04 3.23 1.32; Zn 53: 0.22 -0.15 -3.50; Ga 25: -2.13 1.65 -2.46; O 143: 1.51 2.51 2.51; Zn 57: 1.88 -3.43 0.22", "about_this_form": ["This form came from a search for H on metal, which usually isn't the lowest at this charge: in r²SCAN a hydroxyl beside a metal–metal bond is often lower."], "atoms": [{"line": "O 1s of atom 107", "is": "the most changed O within 4 Å", "neighbours_(and_how_many_O_each_metal_has)": "Ga at 1.91 Å (4 O), Zn at 2.04 Å (4 O), In at 2.19 Å (5 O), In at 2.40 Å (4 O)", "from_the_defect_Å": 2.81, "in_the_perfect_film": "Ga at 1.95 Å (4 O), Zn at 2.11 Å (4 O), In at 2.16 Å (5 O), In at 2.29 Å (5 O)", "moved_from_there_Å": 0.11, "initial-state_shift_in_r²SCAN_eV": 0.35, "of_which_the_change_from_the_perfect_film_eV": -0.6, "shift_with_the_hole_eV": {"r²SCAN": 0.12, "LAK": 0.15, "HSE06": 0.11}}, {"line": "In 3d of atom 11", "is": "the nearest metal to an H on metal", "neighbours": "O at 2.05, 2.10, 2.26 and 2.40 Å; H at 1.76 Å; nearest metal Zn at 3.13 Å", "from_the_defect_Å": 1.76, "in_the_perfect_film": "O at 2.04, 2.07, 2.12, 2.16 and 2.61 Å; nearest metal Zn at 3.11 Å", "moved_from_there_Å": 0.39, "initial-state_shift_in_r²SCAN_eV": 0.32, "of_which_the_change_from_the_perfect_film_eV": -0.39, "shift_with_the_hole_eV": {"r²SCAN": 0.15, "LAK": 0.17, "HSE06": 0.14}}], "other_atoms_within_4_Å": {"columns": "the atom (and its neighbours), its distance from the defect in Å, its initial-state shift in r²SCAN, and the change in that from the perfect film, in eV", "rows": ["Ga 35 (4 O) 2.68 0.03 -0.23", "O 142 (GaZn2) 2.71 -0.37 -0.11", "O 85 (In2Ga) 2.75 0.24 -0.54", "Zn 61 (4 O) 2.77 0.39 -0.03", "O 149 (InGaZn) 2.95 0.50 -0.12", "O 133 (Ga2Zn) 3.09 0.25 -0.01", "Ga 31 (4 O) 3.14 0.21 -0.17", "O 161 (Ga2Zn2, was InGa2Zn) 3.28 0.49 -0.15", "O 130 (InGaZn) 3.30 0.17 0.02", "In 19 (4 O) 3.31 0.25 0.03", "O 73 (In2Zn) 3.32 -0.37 0.05", "O 113 (InGaZn) 3.37 0.06 0.15", "O 127 (In2Zn) 3.41 0.26 -0.01", "Zn 70 (4 O) 3.43 -0.62 -0.01", "O 105 (InGaZn) 3.47 0.31 0.10", "In 14 (5 O) 3.48 0.00 0.09", "Zn 53 (4 O) 3.51 0.12 -0.06", "Ga 25 (4 O) 3.65 0.14 0.04", "O 143 (In2Zn) 3.85 -0.30 -0.02", "Zn 57 (4 O) 3.91 0.29 -0.13"]}, "initial-state_shifts_in_r²SCAN_of_the_cell's_96_O": {"mean_change_from_the_perfect_film_of_the_12_within_4_Å_eV": -0.1, "greatest_eV": {"here": 0.85, "at_the_same_sites_in_the_perfect_film": 0.94}, "number_over_+0.8_eV": {"here": 1, "at_the_same_sites_in_the_perfect_film": 2}}, "rough_addition_to_the_shifts_beside_the_defect_if_it_were_alone,_with_no_background_or_free_carriers,_as_a_point_charge_in_the_film's_calculated_static_permittivity_eV": -0.31, "mean_seconds_for_one_hole_on_16_vCPUs,_with_the_last_two_starting_from_r²SCAN's_orbitals": {"the start in PBEsol": 508, "r²SCAN": 750, "LAK": 834, "HSE06": 3149}, "run_times": ["r²SCAN ground state, with core levels and field gradients, in VASP, 2 runs (168 to 169 atoms): 566 to 739 s each on 16 vCPUs (AMD EPYC, Intel Xeon).", "single points with a core hole in r²SCAN, then LAK, then HSE06, in VASP, 2 runs (169 atoms): 4,622 to 5,866 s each on 16 vCPUs (AMD EPYC, Intel Xeon).", "LAK ground state, with core levels and field gradients, in VASP (169 atoms): 1,056 s on 16 vCPUs (AMD EPYC).", "HSE06 ground state, with core levels and field gradients, in VASP (169 atoms): 1,816 s on 16 vCPUs (Intel Xeon)."]}